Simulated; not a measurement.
{"formula": "In8GaSn6", "space_group": "R-3", "property": "plasma frequency and Fermi velocity", "method": {"name": "r²SCAN", "program": "The DFT code and BoltzTraP2 26.3.1", "known_error": "In our tests on 28 metals, its plasma frequencies missed the measured ones by 13% in the median and were mostly too high, most of all in the magnets Fe and FeSn, at 1.7 and 2.6 times the measured."}, "notes": ["BoltzTraP2 interpolated the bands from 16240 irreducible k-points. The sums over the Fermi surface are at 300 K, without spin–orbit coupling. The plasma frequency is Drude's, unscreened. All electrons are taken to have one mean free path λ, which isn't calculated. Correlations that make electrons heavier are left out.", "The remaining notes are on the crystal's structure and ground state.", "r²SCAN puts grey tin, the reference for Sn, about 0.1 eV per atom too far below white tin, the metal (against the real difference in Mehl et al., arXiv:2010.07168). So a metal's formation energy can be about 0.1 eV too high for each Sn atom, as our fit to measured intermetallics also finds, with a wide scatter. That changes its energy above the hull only where elemental Sn is a competing phase."], "caution": "The crystal's structure or ground state is in some doubt; see the notes after the results.", "structure": {"cell": {"a": 8.825, "c": 18.383}, "sites": [["In", "6c", 0, 0, 0.4187], ["In", "18f", 0.0706, 0.2459, 0.1475], ["Ga", "3a", 0, 0, 0], ["Sn", "18f", 0.0859, 0.7962, 0.6945]], "relaxed_in": "r²SCAN", "starting_structure": "a calculated one from the Alexandria database"}, "values": {"plasma_frequency_eV": 4.73, "rms_fermi_velocity_1e5_m_per_s": 7.68, "resistivity_times_mean_free_path_1e-16_ohm_m2": 18.0, "lowest_plasma_frequency_eV": 4.33, "highest_plasma_frequency_eV": 5.45, "resistivity_times_mean_free_path_along_best_axis_1e-16_ohm_m2": 13.8, "resistivity_times_mean_free_path_along_worst_axis_1e-16_ohm_m2": 21.2}, "ground_state": {"method": "r²SCAN", "program": "dft", "energy_above_hull_meV_per_atom": 111, "magnetic_order": "none"}, "notes_on_the_results": {"notes": ["The plasma frequency is 4.33 eV in the ab plane and 5.45 along c, with a root mean square of 4.73. On their own k-mesh, these sums have 0.40 states per eV and atom at the Fermi level.", "The resistivity times λ is 21.2 × 10⁻¹⁶ Ω m² in the ab plane and 13.8 along c, with a harmonic mean of 18.0.", "The remaining notes are on the crystal's structure and ground state.", "Started from a learned potential's guess instead, DFT relaxes the crystal into another form, with space group R-3m and 27.37 Å³ per atom, which is 4 meV per atom lower."]}, "run_times": {"this_property": ["r²SCAN single point with band energies, 26 runs (15 atoms, 5×5×5 k-mesh): from 10 s (bands at 30 k-points) to 5.9 min (bands at 1,624 k-points) on 16 vCPUs, summing to 43 min.", "BoltzTraP2, band interpolation and Boltzmann transport, 5 runs (15 atoms, 10 bands): from 7 s (30 irreducible k-points) to 19 s (1,738 irreducible k-points) on 4 vCPUs (Intel Xeon), summing to 55 s.", "BoltzTraP2, band interpolation and Boltzmann transport, 2 runs (15 atoms, 10 bands): 1.7 min (5,608 irreducible k-points) and 17 min (16,240 irreducible k-points) on 32 vCPUs.", "Together these used 21 vCPU-hours."]}}